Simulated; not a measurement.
{"formula": "Gd3UO4Cl4", "space_group": "Pmm2", "property": "Bader charges", "method": {"name": "r²SCAN+U (U = 1 eV on uranium), with Bader's analysis of the density", "program": "our DFT code", "known_error": "In our tests on over 100 crystals, our DFT code's and VASP's mean charges of an element differed by 0.01 e in the median, and by about 0.3 e at most, in perchlorates, where our DFT code's match a calculation with all the electrons."}, "notes": ["A Bader charge is not an oxidation state: in a salt it's usually smaller, and in an alloy it also counts how the atoms share the space.", "Our own script averages the atoms' charges, and gives any maximum of the density on a bond between two like atoms of a non-metal or metalloid to those atoms.", "The values leave out spin–orbit coupling.", "The remaining notes are on the crystal's structure and ground state.", "The ground state's moments on uranium are the spins alone, without the orbital moments that spin–orbit coupling brings. The real moments on uranium, and their order, may be quite different, or they may vanish.", "In our tests on UO₂, CeO₂ and CeF₃, the gap in r²SCAN+U was about 1 to 3 eV too narrow (against the measured gaps in Chen and Kaltsoyannis, J. Phys. Chem. C 126, 11426, 2022; Lukens et al., Chemical Science, 2023; and Itoh et al., Journal of Luminescence, 2009).", "With spin–orbit coupling a gap in r²SCAN+U is usually too narrow, so it needn't be nearer the real one than the gap without.", "r²SCAN+U can choose the wrong magnetic order, or give one to a crystal that really has none."], "caution": "The crystal's structure or ground state is in some doubt; see the notes after the results.", "structure": {"cell": {"a": 3.97, "b": 7.907, "c": 6.834}, "sites": [["Gd", "1a", 0, 0, 0], ["Gd", "2h", 0.5, 0.2493, 0.3347], ["U", "1b", 0, 0.5, -0.0197], ["O", "1c", 0.5, 0, 0.1658], ["O", "1d", 0.5, 0.5, 0.1697], ["O", "2g", 0, 0.2469, 0.1684], ["Cl", "1a", 0, 0, 0.5348], ["Cl", "1b", 0, 0.5, 0.53], ["Cl", "2h", 0.5, 0.2461, 0.795]], "relaxed_in": "r²SCAN+U (U = 1 eV on uranium)", "starting_structure": "a calculated one, made by putting other elements into a structure from the Materials Project or the Crystallography Open Database and relaxing it with the learned potential PET-OMat"}, "values": {"mean_charges_e": {"Gd": 2.14, "U": 2.16, "O": -1.35, "Cl": -0.79}, "mean_basin_volumes_Å3": {"Gd": 15.3, "U": 19.1, "O": 12.1, "Cl": 25.3}}, "ground_state": {"method": "r²SCAN+U", "program": "our DFT code", "energy_above_hull_meV_per_atom": 7, "magnetic_order": "antiferromagnetic", "kind_of_order_is_decided_in_this_method": false}, "notes_on_the_results": {"notes": ["The remaining notes are on the crystal's structure and ground state.", "The magnetic order is undecided, since the lowest states are too close to rank with confidence."]}, "run_times": {"this_property": ["Our DFT code, r²SCAN+U single point with Bader charges (24 atoms, 84 k-points, spin-polarised): 4.6 min on 16 vCPUs (Intel Xeon)."]}}